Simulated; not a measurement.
{"formula": "Ca2CoGe2", "space_group": "C2/m", "property": "relaxed structure and formation energy", "method": {"name": "r²SCAN", "program": "dft", "known_error": "On magnetic metals in our tests, it missed measured formation enthalpies by 0.08 eV per atom and volumes by 2% on average. Its competing phases and elements may have used any of our builds. Put on one zero, their energies agreed within 0.13 meV per atom in nine of ten, but about one magnetic run in fifty ended in another state."}, "notes": ["A learned potential took the relaxation's first steps, and DFT finished it. No distortion of lower symmetry was looked for, except any that an order of spins or orbitals brings, so the crystal may be unstable against one.", "The hull is built from a list of measured and predicted phases of these elements, in the same method. Most of those were relaxed by a learned potential and then loosely by DFT, which in a few left the potential's cell as it was.", "In our tests the cohesive energies of 22 transition metals missed by 0.4 eV per atom on average, and a compound carries its elements' errors in proportion.", "The states at the Fermi level are averaged over about 0.1 eV.", "A label such as Ca1 counts that element's sites, in the structure's order.", "The formation energy is relative to fcc Ca, ferromagnetic fcc Co (lower in r²SCAN than its usual form) and diamond Ge.", "Our list of phases has no other structure of this formula, so none was compared.", "r²SCAN puts the magnetic metals Cr, Fe and Co too low in energy beside many of their compounds, so one that has been made can seem unstable, most of all where that element is among its competing phases. In our tests, the formation energies of CoSb, Co₂P, Zr₂Co, HfCo₂, FeGe, FeSi and Cr₃Si lay about 0.1 to 0.2 eV per atom above measured ones, but those of Pt's alloys with Cr or Fe (CrPt₃, FePt, FePt₃ and Fe₃Pt) lay about as far below.", "r²SCAN can give a metal moments that are too large, or that the real one lacks, and can choose the wrong order."], "caution": "Some of these results are doubtful; see the notes after them.", "values": {"formation_energy_eV_per_atom": -0.528, "energy_above_hull_meV_per_atom": 77, "cohesive_energy_eV_per_atom": 3.86, "band_gap_eV": 0.0, "states_at_fermi_level_per_eV_per_atom": 0.34, "unenhanced_sommerfeld_coefficient_mJ_per_K2_per_mol_of_atoms": 0.81, "density_g_per_cm3": 4.51, "volume_Å3_per_atom": 20.92, "magnetic_order": "antiferromagnetic", "kind_of_order_is_decided_in_this_method": true, "net_moment_μB_per_formula_unit": 0.0, "dimensions_of_bonding": 3, "is_polar": false, "nearest_neighbours_Å": {"Co–Ge": 2.41, "Ca–Ge": 2.98}, "neighbours": {"Ca1": "7 Ge at 2.99 to 3.34 Å, 4 Co (1 at 3.06, 2 at 3.10 and 1 at 3.25 Å) and 4 Ca (1 at 3.53, 2 at 3.70 and 1 at 3.77 Å)", "Ca2": "6 Ge at 2.98 to 3.28 Å, 2 Co at 3.38 Å and 7 Ca at 3.47 to 3.90 Å", "Co": "4 Ge (1 at 2.41, 2 at 2.44 and 1 at 2.50 Å), 6 Ca at 3.06 to 3.38 Å and 2 Co at 3.21 Å", "Ge1": "3 Co (1 at 2.41 and 2 at 2.44 Å), 1 Ge at 2.95 Å and 6 Ca at 2.98 to 3.34 Å", "Ge2": "1 Co at 2.50 Å, 1 Ge at 2.67 Å (Co–Ge–Ge 121°) and 7 Ca at 2.99 to 3.28 Å"}, "lowest_mixture_of_other_formulas": [{"formula": "CaGe", "space_group": "Cmcm", "share_of_atoms": 0.8, "formation_energy_eV_per_atom": -0.757, "structure_is_from": "the Materials Project"}, {"formula": "Co", "share_of_atoms": 0.2}], "energy_above_that_mixture_meV_per_atom": 77}, "structure": {"cell": {"a": 10.848, "b": 4.296, "c": 10.367, "beta": 119.99}, "sites": [["Ca", "4i", 0.002, 0, 0.1713], ["Ca", "4i", 0.1844, 0, 0.6046], ["Co", "4i", 0.2779, 0, 0.1265], ["Ge", "4i", 0.3443, 0, 0.9364], ["Ge", "4i", 0.4966, 0, 0.6268]], "relaxed_in": "r²SCAN", "before_relaxation": {"source": "a calculated one from the Open Quantum Materials Database", "space_group": "C2/m", "cell": {"a": 10.856, "b": 4.26, "c": 10.324, "beta": 119.81}, "sites": [["Ca", "4i", 0.0028, 0, 0.1712], ["Ca", "4i", 0.1866, 0, 0.6059], ["Co", "4i", 0.2752, 0, 0.1219], ["Ge", "4i", 0.3398, 0, 0.9348], ["Ge", "4i", 0.4993, 0, 0.6287]]}}, "notes_on_the_results": {"notes": ["The relaxed crystal is itself among the listed phases, one from OQMD.", "In its magnetic order, a distortion shifts atoms by up to 0.04 Å, which is averaged out in the structure that is given."]}, "run_times": {"relaxation_and_ground_state": ["The learned potential PET-OMat, first guess at the structure, which DFT may not use (10 atoms): 13 s on 4 vCPUs (Intel Xeon).", "r²SCAN single point, 2 runs (10 atoms): 13 s (240 k-points, light settings) and 20 s (48 k-points, spin-polarised) on 4 vCPUs (AMD EPYC).", "r²SCAN single point, 17 runs (spin-polarised): from 11 s (10 atoms, 240 k-points, light settings) to 73 s (20 atoms, 240 k-points) on 16 vCPUs, summing to 7.7 min.", "r²SCAN relaxation, 2 runs (spin-polarised, 6 steps): 31 s (10 atoms, 225 k-points) and 98 s (20 atoms, 112 k-points) on 16 vCPUs.", "r²SCAN single point with band energies (20 atoms, 240 k-points, bands at 298 k-points, spin-polarised): 2.4 min on 16 vCPUs (AMD EPYC).", "Together these used 3.3 vCPU-hours."]}}